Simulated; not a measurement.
{"formula": "Ca3Au2", "space_group": "R-3", "property": "relaxed structure and formation energy", "method": {"name": "r²SCAN", "program": "our DFT code", "known_error": "On alloys and other crystals with few anions or none in our tests, it missed measured formation enthalpies by 0.05 eV per atom and volumes by 1.5% on average. Its competing phases and elements may have used any of our builds. Put on one zero, their energies agreed within 0.13 meV per atom in nine of ten, but about one magnetic run in fifty ended in another state."}, "notes": ["A learned potential took the relaxation's first steps, and DFT finished it. No distortion of lower symmetry was looked for, except any that an order of spins or orbitals brings, so the crystal may be unstable against one.", "The values with spin–orbit coupling rest on a further run, with no atom moved. All the others leave it out. In our tests on six compounds, our DFT code and VASP differed by 0.01 eV per atom on average in the coupling's effect on the formation energy.", "The hull is built from a list of measured and predicted phases of these elements, in the same method. Most of those were relaxed by a learned potential and then loosely by DFT, which in a few left the potential's cell as it was.", "In our tests the cohesive energies of 22 transition metals missed by 0.4 eV per atom on average, and a compound carries its elements' errors in proportion.", "The states at the Fermi level are averaged over about 0.1 eV.", "A label such as Ca1 counts that element's sites, in the structure's order.", "The formation energy is relative to fcc Ca and fcc Au.", "Our list of phases has no other structure of this formula, so none was compared."], "structure": {"cell": {"a": 9.066, "c": 17.496}, "sites": [["Ca", "3a", 0, 0, 0], ["Ca", "6c", 0, 0, 0.2007], ["Ca", "18f", 0.0073, 0.2579, 0.5935], ["Au", "18f", 0.0211, 0.6147, 0.5678]], "relaxed_in": "r²SCAN", "before_relaxation": {"source": "a calculated one from the Open Quantum Materials Database", "space_group": "R-3", "cell": {"a": 9.069, "c": 17.601}, "sites": [["Ca", "3a", 0, 0, 0], ["Ca", "6c", 0, 0, 0.1992], ["Ca", "18f", 0.0051, 0.2565, 0.5933], ["Au", "18f", 0.0208, 0.6169, 0.5691]]}}, "values": {"formation_energy_eV_per_atom": -0.748, "energy_above_hull_meV_per_atom": 0, "cohesive_energy_eV_per_atom": 3.37, "band_gap_eV": 0.0, "states_at_fermi_level_per_eV_per_atom": 0.53, "unenhanced_sommerfeld_coefficient_mJ_per_K2_per_mol_of_atoms": 1.25, "density_g_per_cm3": 6.17, "volume_Å3_per_atom": 27.67, "magnetic_order": "none", "formation_energy_with_spin_orbit_eV_per_atom": -0.761, "band_gap_with_spin_orbit_eV": 0.0, "states_at_fermi_level_with_spin_orbit_per_eV_per_atom": 0.51, "dimensions_of_bonding": 3, "is_polar": false, "nearest_neighbours_Å": {"Ca–Au": 3.0}, "neighbours": {"Ca1": "6 Au at 3.14 Å and 8 Ca (2 at 3.51 and 6 at 3.63 Å)", "Ca2": "6 Au (3 at 3.00 and 3 at 3.17 Å) and 4 Ca (1 at 3.51 and 3 at 3.63 Å)", "Ca3": "5 Au at 3.02 to 3.34 Å and 3 Ca (2 at 3.63 and 1 at 3.74 Å)", "Au": "8 Ca at 3.00 to 3.34 Å and 1 Au at 3.05 Å"}, "lowest_mixture_of_other_formulas": [{"formula": "Ca5Au3", "space_group": "I4/mcm", "share_of_atoms": 0.64, "formation_energy_eV_per_atom": -0.71, "structure_is_from": "the Materials Project"}, {"formula": "Ca5Au4", "space_group": "P2_1/c", "share_of_atoms": 0.36, "formation_energy_eV_per_atom": -0.795, "structure_is_from": "the Materials Project"}], "energy_above_that_mixture_meV_per_atom": -7}, "notes_on_the_results": {"notes": ["The relaxed crystal is itself among the listed phases, one built by analogy with a form of Eu₃Au₂.", "No lower state came from starting with parallel spins. The first, coarse run had moments, which died in the relaxation."]}, "run_times": {"relaxation_and_ground_state": ["The learned potential PET-MAD, first guess at the structure, which DFT may not use (15 atoms): 11 s on 4 vCPUs (AMD EPYC).", "Our DFT code, r²SCAN single point, 2 runs (15 atoms): 12 s (80 k-points, light settings) and 22 s (3×3×3 k-mesh, spin-polarised) on 4 vCPUs (AMD EPYC).", "Our DFT code, r²SCAN single point, 3 runs (15 atoms): from 10 s (80 k-points, spin-polarised, light settings) to 15 s (324 k-points) on 16 vCPUs (AMD EPYC), summing to 37 s.", "Our DFT code, r²SCAN relaxation (15 atoms, 5×5×5 k-mesh, spin-polarised, 5 steps): 39 s on 16 vCPUs (AMD EPYC).", "Our DFT code, r²SCAN single point with band energies (15 atoms, 5×5×5 k-mesh, bands at 112 k-points): 23 s on 16 vCPUs (AMD EPYC).", "Our DFT code, r²SCAN single point with density of states (15 atoms, 50 k-points, 400-point k-mesh for the density of states): 12 s on 16 vCPUs (AMD EPYC).", "Our DFT code, r²SCAN+SOC single point with density of states (15 atoms, 50 k-points, 400-point k-mesh for the density of states): 46 s on 16 vCPUs (AMD EPYC).", "Together these used 45 vCPU-minutes."]}}